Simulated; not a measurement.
{"formula": "PdPt2Cu", "space_group": "R-3m", "property": "relaxed structure and formation energy", "method": {"name": "r²SCAN", "program": "dft", "known_error": "On alloys and other crystals with few anions or none in our tests, it missed measured formation enthalpies by 0.05 eV per atom and volumes by 1.5% on average. Its competing phases and elements may have used any of our builds. Put on one zero, their energies agreed within 0.13 meV per atom in nine of ten, but about one magnetic run in fifty ended in another state."}, "notes": ["A learned potential took the relaxation's first steps, and DFT finished it. No distortion of lower symmetry was looked for, except any that an order of spins or orbitals brings, so the crystal may be unstable against one.", "The values with spin–orbit coupling rest on a further run, with no atom moved and the spins started along c. All the others leave it out.", "The hull is built from a list of measured and predicted phases of these elements, in the same method. Most of those were relaxed by a learned potential and then loosely by DFT, which in a few left the potential's cell as it was.", "In our tests the cohesive energies of 22 transition metals missed by 0.4 eV per atom on average, and a compound carries its elements' errors in proportion.", "The states at the Fermi level are averaged over about 0.1 eV.", "The formation energy is relative to fcc Pd (ferromagnetic in r²SCAN, unlike the real metal; the moments lower that metal by about 10 meV per Pd atom), fcc Pt and fcc Cu."], "caution": "Some of these results are doubtful; see the notes after them.", "structure": {"cell": {"a": 2.734, "c": 26.634}, "sites": [["Pd", "3a", 0, 0, 0], ["Pt", "6c", 0, 0, 0.2455], ["Cu", "3b", 0, 0, 0.5]], "relaxed_in": "r²SCAN", "before_relaxation": {"source": "a calculated one from the Alexandria database", "space_group": "R-3m", "cell": {"a": 2.759, "c": 26.979}, "sites": [["Pd", "3a", 0, 0, 0], ["Pt", "6c", 0, 0, 0.2458], ["Cu", "3b", 0, 0, 0.5]]}}, "values": {"formation_energy_eV_per_atom": -0.112, "energy_above_hull_meV_per_atom": 9, "cohesive_energy_eV_per_atom": 4.95, "band_gap_eV": 0.0, "states_at_fermi_level_per_eV_per_atom": 0.98, "unenhanced_sommerfeld_coefficient_mJ_per_K2_per_mol_of_atoms": 2.3, "density_g_per_cm3": 16.18, "volume_Å3_per_atom": 14.37, "magnetic_order": "ferromagnetic", "kind_of_order_is_decided_in_this_method": true, "net_moment_μB_per_formula_unit": 0.68, "formation_energy_with_spin_orbit_eV_per_atom": -0.11, "band_gap_with_spin_orbit_eV": 0.0, "states_at_fermi_level_with_spin_orbit_per_eV_per_atom": 1.07, "dimensions_of_bonding": 3, "is_polar": false, "nearest_neighbours_Å": {"Pt–Cu": 2.63, "Pd–Pd": 2.73}, "neighbours": {"Pd": "6 Pd at 2.73 Å and 6 Pt at 2.82 Å [cuboctahedron]", "Pt": "3 Cu at 2.63 Å, 6 Pt at 2.73 Å and 3 Pd at 2.82 Å [cuboctahedron]", "Cu": "6 Pt at 2.63 Å and 6 Cu at 2.73 Å [cuboctahedron]"}, "lowest_mixture_of_other_formulas": [{"formula": "Pt3Cu", "space_group": "Cmmm", "share_of_atoms": 0.5, "formation_energy_eV_per_atom": -0.141, "structure_is_from": "Alexandria"}, {"formula": "Pd2PtCu", "space_group": "Cmmm", "share_of_atoms": 0.5, "formation_energy_eV_per_atom": -0.102, "structure_is_from": "Alexandria"}], "energy_above_that_mixture_meV_per_atom": 9}, "notes_on_the_results": {"notes": ["Another structure of this formula, one built by analogy with a form of LiPdPt₂, in space group Imma, lies 9 meV per atom below the crystal. That structure has a formation energy of −0.122 eV per atom and 14.4 Å³ per atom, and is listed with 8 atoms in its primitive cell. On its own mesh of k-points, that structure's gap is zero in r²SCAN.", "The relaxed crystal is itself among the listed phases, one from Alexandria.", "DFT often gives a metal weak moments that the real one lacks, so this one's may not be real."]}, "run_times": {"relaxation_and_ground_state": ["The learned potential PET-MAD, first guess at the structure, which DFT may not use (4 atoms): 10 s on 4 vCPUs (AMD EPYC).", "r²SCAN single point, 7 runs: from 4 s (4 atoms, 169 k-points, spin-polarised) to 33 s (4 atoms, 722 k-points, spin-polarised, light settings) on 4 vCPUs, summing to 83 s.", "r²SCAN relaxation (4 atoms, 784 k-points, spin-polarised, 5 steps): 13 s on 4 vCPUs (AMD EPYC).", "r²SCAN relaxation, 2 runs (4 atoms, 3,456 k-points): 14 s (6 steps) and 17 s (spin-polarised, 5 steps) on 16 vCPUs (AMD EPYC).", "r²SCAN single point, 3 runs (spin-polarised, light settings): from 15 s (8 atoms, 392 k-points) to 63 s (16 atoms, 400 k-points) on 16 vCPUs (AMD EPYC), summing to 95 s.", "r²SCAN single point with band energies (4 atoms, 3,456 k-points, bands at 338 k-points, spin-polarised): 14 s on 16 vCPUs (AMD EPYC).", "r²SCAN single point with density of states (4 atoms, 2,646 k-points, spin-polarised): 11 s on 16 vCPUs (AMD EPYC).", "r²SCAN+SOC single point with density of states (4 atoms, 2,646 k-points): 25 s on 16 vCPUs (AMD EPYC).", "Together these used 54 vCPU-minutes."]}}